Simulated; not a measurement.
{"formula": "SrSnO3", "space_group": "Cmcm", "property": "point defect", "of": {"defect": "Al on Sn's site"}, "method": {"name": "r²SCAN supercell at one k-point, searched from several starting structures in PBEsol, relaxed in VASP, given its energies by single points in our DFT code, corrected for its size, and set against HSE06's band edges", "program": "VASP 6.6.1 for the supercells' structures, with our DFT code for their energies, our DFT code for the band edges and the permittivity, and pydefect 0.10.1 for the correction", "known_error": "Twenty-four acceptors' levels were 0.26 eV from measured ones on average, and mostly too deep, and localised holes were up to 0.8 eV too deep; formation energies were 0.5 eV off for Schottky and Frenkel pairs, nearly all in halides, and a like calculation of neutral oxygen vacancies was 0.8 eV off. All those tests but the oxygen vacancies' had VASP's energies for the supercells, and not our DFT code's. The cells weren't relaxed again in our DFT code, which would usually change the energies only slightly. A capture's relaxation and emission peak are more sensitive to that."}, "notes": ["Charges from +3 to −1 were calculated, in a supercell of 50 atoms whose images lie 9.5 Å apart. There, at one mean-value k-point, away from Γ, VASP relaxed 19 defect structures with PBEsol, and then, with r²SCAN, the best at each charge that the defect held. A relaxation stops, often at its first step in the second functional, once it is predicted to gain under 4 meV more in the first or 8 meV in the second, and that gain is counted. One that runs out of steps may have up to 50 meV left. The size correction (after Kumagai and Oba) uses a static permittivity of 11.0 to 13.3 by axis.", "The remaining notes are on the crystal's structure and ground state.", "The gap in r²SCAN is typically 20 to 30% too narrow, by our tests."], "caution": "Some of these results are doubtful; see the notes after them.", "structure": {"cell": {"a": 3.187, "b": 10.78, "c": 7.706}, "sites": [["Sr", "4c", 0, 0.2562, 0.25], ["Sn", "4a", 0, 0, 0], ["O", "4c", 0, 0.9337, 0.25], ["O", "8f", 0, 0.3748, 0.5489]], "relaxed_in": "r²SCAN", "starting_structure": "a calculated one from the Alexandria database"}, "values": {"host_band_gap_eV": 4.13, "stable_charges": null, "transition_levels": [{"charges": "+2/0", "above_valence_band_eV": null, "below_conduction_band_eV": null}, {"charges": "0/-1", "above_valence_band_eV": 1.69, "below_conduction_band_eV": 2.43, "kind": "hole localised at the defect"}], "formation_energy_with_fermi_level_at_valence_band_top_eV": {"+2": null, "0": 2.22, "-1": 3.91}, "formation_energy_with_fermi_level_in_mid_gap_eV": 1.85, "growth_for_these_energies": {"favours_the_defect": "most", "chemical_potentials_from_elements_at_0_K_eV": {"Al": -6.75, "Sn": -3.55}, "in_equilibrium_with": ["the phases into which the crystal would decompose, in its place", "O₂ gas at 1000 K and 1 bar", "solid Sr₃Sn₂O₇ from the Materials Project", "solid Sr₂Sn₃O₈ (structure by analogy)", "solid SrAl₂O₄ from the Materials Project"]}, "unpaired_electrons": {"+2": null, "0": 1, "-1": 0}, "capture_of_a_carrier": {"charge_before": 0, "captures": "electron", "zero_phonon_line_eV": 2.43, "relaxation_energy_eV": 1.15, "mean_phonon_energy_meV": 51, "huang_rhys_factor": 22.6, "classical_barrier_to_nonradiative_capture_eV": 0.35, "emission_peak_if_radiative_eV": 1.28, "emission_width_at_300_K_eV": 0.66}}, "ground_state": {"method": "r²SCAN", "program": "our DFT code", "energy_above_hull_meV_per_atom": 68, "magnetic_order": "none"}, "notes_on_the_results": {"notes": ["Aligned by the mean electrostatic potential, HSE06's valence-band top lies 0.84 eV below r²SCAN's, and its conduction-band bottom 0.14 eV above r²SCAN's, whose gap is 3.15 eV with the supercell's settings. These values leave out spin–orbit coupling, which hardly changes the ground state's gap. Unless it is said below, a deep level stays put while those edges move, so its depth changes by that edge's shift.", "The formation energies and levels are from single points in our DFT code with r²SCAN, at the same k-point, on the structures that VASP relaxed: the perfect cell's and the defect's at charges of +3, +2, +1, 0 and −1, and also as the trapped hole distorts it. The elements' energies are our DFT code's too, as the chemical potentials are. The structures, the spins, the orbitals that decide which states count and the relaxation that follows a capture are VASP's. So are r²SCAN's own gap and band edges above, and the energy by which the perfect crystal traps a carrier, which therefore compares only roughly with the energies here.", "The level (+2/0) isn't settled, since if the localised hole comes out too deep, it comes out too near the valence band. At the level (0/−1) the hole is localised on a single O (one with 1 Al, 1 Sn and 2 Sr neighbours). Its energy is taken from the orbital that it empties, in the distorted cell with that orbital filled, since r²SCAN would spread it out, and moves with the valence-band top from r²SCAN to HSE06.", "At a charge of −1, it has 6 O at 1.94 to 2.05 Å, where Sn had 6 O at 2.05 to 2.12 Å. At a charge of +2, with one unpaired electron and 71% of the atoms' spin on two O, it has 5 O at 1.75 to 2.02 Å, where Sn had 6 O at 2.05 to 2.12 Å (of which 1 O is now 2.59 Å away), and lies 0.5 Å off the site, and one O atom has moved 1.4 Å off its site, and two O have formed a bond of 1.45 Å. At a charge of 0 the defect has the localised hole. 79% of its orbital is on one O. The O's bond to Al, of 1.94 Å, lengthens by 0.05 Å, its bond to Sn, of 2.06 Å, lengthens by 0.13 Å, and its 2 bonds to Sr, of 2.51 Å, lengthen by 0.20 Å.", "These energies put the crystal 29 meV per atom above its competing phases of other formulas, which is within the functional's error, so it is taken as level with them, which narrows the chemical potentials' range or fixes them.", "At a charge of 0 the defect can capture an electron from the conduction-band bottom, which frees 2.43 eV. The atoms then move, by 2.4 amu^½ Å in mass-weighted distance, and give 1.15 eV to phonons, so the emission peaks at 1.28 eV. Of that relaxation, 0.40 eV is the correction for the cell's size, mostly for the ions' polarisation beyond it. The motion and its forces are only those within the cell. By the forces that set off that motion, the phonons' mean energy is 51 meV, and so the Huang–Rhys factor is 23. That makes the band 0.57 eV wide at half its height in the cold, and 0.66 eV at 300 K. The two states' parabolas cross 0.35 eV up, which is the classical barrier to capture without light. Any error in HSE06's gap passes into these energies. Stiff modes rule the phonons' mean energy, so the Huang–Rhys factor is a lower bound. In our tests in GaN, this method's emission peaks were 0.15 to 0.9 eV too low.", "This method gives each carrier all of its band edge's move from r²SCAN to HSE06, or none of it, though a carrier may really take a part. Carriers that several atoms near the defect share are given none, which may leave the calculated state too low at a charge of +2 and +1. So the energy at a charge of +1 turns on that, and isn't settled.", "By this method a hole also traps itself in the perfect crystal, by 0.78 eV, so no more than the rest of its depth binds it to the defect.", "O₂ is taken as no richer than at 1000 K and 1 bar, and all else is at 0 K. With the Fermi level less than 0.22 eV below the conduction-band bottom its energy is below zero, so it would form until it had pushed the Fermi level back.", "Only the nearest neighbours are listed, so longer bonds may be left out. HSE06 often makes so wide a gap too narrow, by a few tenths of an eV or, in the widest, by over 2 eV, so levels may lie further from one edge or both than is given, and one just inside the true gap may be missed. The edges' error also passes into the formation energies of charged states, and of those with a shallow or localised carrier.", "With two or more holes, this defect may have a lower structure than the search found, since two O atoms can then bond, and not every pair was tried. So the values that this is likeliest to change aren't given, and the others are for the structures that were found.", "The remaining notes are on the crystal's structure and ground state.", "The crystal lies 68 meV per atom above another structure of this formula, a measured one (COD 9014162) in space group Pnma."]}, "run_times": {"this_property": ["Our DFT code, r²SCAN single point (10 atoms, 80 k-points): 4 s on 4 vCPUs (AMD EPYC).", "Our DFT code, HSE06 single point with band energies (10 atoms, 48 k-points, bands at 1 k-point): 31 s on 16 vCPUs (Intel Xeon).", "Our DFT code, r²SCAN single point with band energies (10 atoms, 144 k-points, bands at 4 k-points): 9 s on 4 vCPUs (Intel Xeon).", "Our DFT code, r²SCAN DFPT Γ-point phonons, permittivity and Born charges with their ground state (10 atoms, 80 k-points, further k-points of its own for the field's response): 31 s on 16 vCPUs (Intel Xeon).", "pydefect, finite-size charge corrections, 28 runs: 1 to 4 s each on 4 vCPUs (AMD EPYC), summing to 42 s.", "Our DFT code, r²SCAN single point, 7 runs (50 atoms, 1 k-point): from 20 s to 64 s (spin-polarised) on 4 vCPUs (Intel Xeon), summing to 4.4 min.", "Our DFT code, r²SCAN single point with band energies (10 atoms, 144 k-points, bands at 15 k-points): 18 s on 4 vCPUs (Intel Xeon).", "Its runs, timed or not, include those on the perfect crystal, and any on an element, but not those behind its hull of competing phases."]}}